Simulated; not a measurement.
{"formula": "B2AsP", "space_group": "P-4m2", "property": "surface energy and band edges", "of": {"face": "(1 1 0)", "terminations": ["AsP, with 2 B at 1.16 Å beneath it as cut", "2 B, with AsP at 1.16 Å beneath it as cut"]}, "method": {"name": "r²SCAN on a slab", "program": "dft"}, "notes": ["The cut breaks 9.2 B–As (2.05 Å) and 9.2 B–P (1.98 Å) bonds per nm², for the two new faces together.", "The slab's two sides differ, so its energy and stress are their means, and any pair of numbers is in the order of the terminations.", "The slab is bare and stoichiometric. A learned potential (PET-OMat) chose its cut.", "The remaining notes are on the crystal's structure and ground state.", "The gap in r²SCAN is typically 20 to 30% too narrow, by our tests."], "caution": "Some of these results are doubtful; see the notes after them.", "structure": {"cell": {"a": 3.293, "c": 4.661}, "sites": [["B", "2g", 0, 0.5, 0.2624], ["As", "1a", 0, 0, 0], ["P", "1c", 0.5, 0.5, 0.5]], "relaxed_in": "r²SCAN", "starting_structure": "a calculated one from the Alexandria database", "slab": {"atoms": 40, "thickness_A": 23.3, "surface_cell": {"a": 4.66, "b": 4.66, "gamma": 90.0}}}, "values": {"mean_surface_energy_J_per_m2": null, "ionisation_energy_eV": null, "electron_affinity_eV": null}, "ground_state": {"method": "r²SCAN", "program": "dft", "energy_above_hull_meV_per_atom": 29, "magnetic_order": "none"}, "notes_on_the_results": {"notes": ["As cut, the slab has an electric field inside, from a polar cut or from charge that passes between its sides, and it wasn't relaxed. Another termination of this face needn't have one. Such a field tilts a slab's levels, and makes its energy depend on its thickness. So its figures are unreliable, and none is given as a value."], "on_the_method": {"known_error": "None applies, since it gives no value."}}, "run_times": {"this_property": ["The learned potential PET-OMat, first guess at the structure, which DFT may not use (4 atoms): 6 s on 4 vCPUs (AMD EPYC).", "The learned potential PET-OMat, screening and relaxations of candidate slabs, 4 runs (at most 128 atoms): from 38 s (1 face) to 3.7 min (12 faces) on 16 vCPUs (AMD EPYC), summing to 6.3 min.", "r²SCAN single point, 15 runs: from 8 s (20 atoms, 63 k-points, cell with vacuum) to 97 s (64 atoms, 85 k-points, cell with vacuum) on 16 vCPUs, summing to 7.5 min.", "r²SCAN single point, 15 runs: from 4 s (4 atoms, 280 k-points) to 29 s (8 atoms, 2,125 k-points) on 4 vCPUs (AMD EPYC), summing to 3.1 min.", "r²SCAN relaxation in a fixed cell, 5 runs (cell with vacuum): from 7 s (20 atoms, 20 k-points, 5 steps) to 32 s (80 atoms, 15 k-points, 4 steps) on 16 vCPUs, summing to 92 s.", "r²SCAN relaxation in a fixed cell (24 atoms, 16 k-points, cell with vacuum, 6 steps): 18 s on 4 vCPUs (AMD EPYC).", "r²SCAN single point with band energies, 2 runs (cell with vacuum): 18 s (28 atoms, 63 k-points, bands at 37 k-points) and 56 s (80 atoms, 28 k-points, bands at 18 k-points) on 16 vCPUs (AMD EPYC).", "r²SCAN single point with band energies, 2 runs (4 atoms, bands at 1 k-point): 3 s (256 k-points) and 3 s (245 k-points) on 4 vCPUs (AMD EPYC).", "HSE06 single point with band energies (4 atoms, 256 k-points, bands at 3 k-points): 9 s on 16 vCPUs (AMD EPYC).", "HSE06 single point, 3 runs (cell with vacuum): from 16 s (20 atoms, 20 k-points) to 68 s (56 atoms, 8 k-points) on 16 vCPUs (AMD EPYC), summing to 1.8 min.", "Together these used 5.2 vCPU-hours.", "These runs were for 7 cuts of its faces together."]}}